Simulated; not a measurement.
{"formula": "Na3SbO3", "space_group": "I-43m", "property": "point defect", "of": {"defect": "Sn on Sb's site"}, "method": {"name": "r²SCAN supercell at one k-point, searched from several starting structures in PBEsol, relaxed in VASP, given its energies by single points in our DFT code, corrected for its size, and set against HSE06's band edges", "program": "VASP 6.6.1 for the supercells' structures, with our DFT code for their energies, our DFT code for the band edges and the permittivity, and pydefect 0.10.1 for the correction", "known_error": "Twenty donors' levels were 0.15 eV from measured ones on average, but the seven deeper than 0.1 eV were 0.4 off and the worst 1.4, and localised holes were up to 0.8 eV too deep; formation energies were 0.5 eV off for Schottky and Frenkel pairs, nearly all in halides, and a like calculation of neutral oxygen vacancies was 0.8 eV off. All those tests but the oxygen vacancies' had VASP's energies for the supercells, and not our DFT code's. The cells weren't relaxed again in our DFT code, which would usually change the energies only slightly."}, "notes": ["Charges from +1 to −1 were calculated, in a supercell of 56 atoms whose images lie 9.5 Å apart. There, at one mean-value k-point, away from Γ, VASP relaxed eight defect structures with PBEsol, and then, with r²SCAN, the best at each charge that the defect held. A relaxation stops, often at its first step in the second functional, once it is predicted to gain under 4 meV more in the first or 8 meV in the second, and that gain is counted. One that runs out of steps may have up to 50 meV left. The size correction (after Kumagai and Oba) uses a static permittivity of 6.5.", "The remaining notes are on the crystal's structure and ground state.", "The gap in r²SCAN is typically 20 to 30% too narrow, by our tests."], "caution": "Some of these results are doubtful; see the notes after them.", "structure": {"cell": {"a": 9.465}, "sites": [["Na", "24g", 0.1216, 0.1216, 0.3972], ["Sb", "8c", 0.3547, 0.3547, 0.3547], ["O", "24g", 0.1304, 0.1304, 0.6486]], "relaxed_in": "r²SCAN", "starting_structure": "a calculated one from the Materials Project"}, "values": {"host_band_gap_eV": 4.08, "stable_charges": [0, -1], "further_charges_may_be_stable": true, "transition_levels": [{"charges": "0/-1", "above_valence_band_eV": 2.13, "below_conduction_band_eV": 1.95, "kind": "hole localised at the defect"}], "formation_energy_with_fermi_level_at_valence_band_top_eV": {"0": 0.8, "-1": 2.94}, "formation_energy_with_fermi_level_in_mid_gap_eV": 0.8, "growth_for_these_energies": {"favours_the_defect": "most", "chemical_potentials_from_elements_at_0_K_eV": {"Sn": -1.08, "Sb": -1.0}, "in_equilibrium_with": ["solid Na₃Sb from the Materials Project", "solid Na₂O from the Materials Project", "solid Na₂SnO₃ from the Materials Project"]}, "unpaired_electrons": {"0": 1, "-1": 0}}, "ground_state": {"method": "r²SCAN", "program": "our DFT code", "energy_above_hull_meV_per_atom": 0, "magnetic_order": "none"}, "notes_on_the_results": {"notes": ["Aligned by the mean electrostatic potential, HSE06's valence-band top lies 0.44 eV below r²SCAN's, and its conduction-band bottom 0.24 eV above r²SCAN's, whose gap is 3.40 eV with the supercell's settings. These values leave out spin–orbit coupling, which narrows the ground state's gap by 0.05 eV. Unless it is said below, a deep level stays put while those edges move, so its depth changes by that edge's shift.", "The formation energies and levels are from single points in our DFT code with r²SCAN, at the same k-point, on the structures that VASP relaxed: the perfect cell's and the defect's at charges of +1, 0 and −1, and also as the trapped hole distorts it. The elements' energies are our DFT code's too, as the chemical potentials are. The structures, the spins, the orbitals that decide which states count and the relaxation that follows a capture are VASP's. So are r²SCAN's own gap and band edges above, and the energy by which the perfect crystal traps a carrier, which therefore compares only roughly with the energies here.", "At the level (0/−1) the hole is localised on and around one Sn (one with 3 O neighbours). Its energy is taken from the orbital that it empties, in the distorted cell with that orbital filled, since r²SCAN would spread it out, and moves with the valence-band top from r²SCAN to HSE06. In our tests holes that spread this far over their neighbours came out 0.2 to 0.3 eV too deep in a cell of the usual size. It isn't known whether the defect can turn positive, since no starting structure put a second hole into the first one's distortion.", "At a charge of −1, it has 3 O at 2.05 Å, where Sb had 3 O at 1.96 Å. At a charge of 0 the defect has the localised hole. 35% of its orbital is on one Sn, with 46% in all on three O nearby. The Sn's 3 bonds to O, of 2.05 Å, shorten by 0.04 Å.", "The following capture's numbers are only for information, and aren't settled, since the carrier is loosely trapped, and in GaN such a one's emission came out 0.8 eV too low. At a charge of 0 the defect can capture an electron from the conduction-band bottom, which frees 1.95 eV. The atoms then move, by 1.8 amu^½ Å in mass-weighted distance, and give 0.57 eV to phonons, so the emission peaks at 1.38 eV. Of that relaxation, 0.29 eV is the correction for the cell's size, mostly for the ions' polarisation beyond it. The motion and its forces are only those within the cell. By the forces that set off that motion, the phonons' mean energy is 51 meV, and so the Huang–Rhys factor is 11. That makes the band 0.40 eV wide at half its height in the cold, and 0.46 eV at 300 K. The two states' parabolas cross 0.84 eV up, which is the classical barrier to capture without light. Any error in HSE06's gap passes into these energies.", "These further numbers aren't settled. A state at a charge of +1 isn't counted, since this method can't put a further, loosely held hole on the same footing as the trapped first one. If it is counted, then by r²SCAN's own states, at +1, 0 and −1, without the trapped one, (+1/0) lies 0.51 eV above the valence-band top.", "By this method a hole also traps itself in the perfect crystal, by 0.45 eV, so no more than the rest of its depth binds it to the defect.", "O₂ is taken as no richer than at 1000 K and 1 bar, and all else is at 0 K. With the Fermi level less than 1.15 eV below the conduction-band bottom its energy is below zero, so it would form until it had pushed the Fermi level back.", "Only the nearest neighbours are listed, so longer bonds may be left out. HSE06 often makes so wide a gap too narrow, by a few tenths of an eV or, in the widest, by over 2 eV, so levels may lie further from one edge or both than is given, and one just inside the true gap may be missed. The edges' error also passes into the formation energies of charged states, and of those with a shallow or localised carrier."]}, "run_times": {"this_property": ["Our DFT code, HSE06 single point with band energies (28 atoms, 3×3×3 k-mesh, bands at 2 k-points): 69 s on 16 vCPUs (AMD EPYC).", "Our DFT code, r²SCAN single point with band energies (28 atoms, 4×4×4 k-mesh, bands at 4 k-points): 17 s on 4 vCPUs (AMD EPYC).", "Our DFT code, r²SCAN DFPT Γ-point phonons, permittivity and Born charges with their ground state (28 atoms, 3×3×3 k-mesh, further k-points of its own for the field's response): 50 s on 16 vCPUs (AMD EPYC).", "pydefect, finite-size charge corrections, 14 runs: 2 to 4 s each on 4 vCPUs (AMD EPYC), summing to 40 s.", "Our DFT code, r²SCAN single point, 5 runs (56 atoms, 1 k-point): from 14 s to 29 s (spin-polarised) on 4 vCPUs (Intel Xeon), summing to 92 s.", "Our DFT code, r²SCAN single point with band energies (28 atoms, 4×4×4 k-mesh, bands at 12 k-points): 23 s on 4 vCPUs (Intel Xeon).", "Its runs, timed or not, include those on the perfect crystal, and any on an element, but not those behind its hull of competing phases."]}}